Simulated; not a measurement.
{"formula": "MgSn3Se4", "space_group": "R-3m", "property": "lattice thermal conductivity", "of": {"temperature_K": 300}, "method": {"name": "the phonons' Boltzmann equation with three-phonon, four-phonon and isotope scattering but none by electrons, and wave-like tunnelling between branches, on forces from r²SCAN+rVV10", "program": "The DFT code, phono3py 4.13 and FourPhonon 1.3, with our own scripts for the force constants", "known_error": "In our tests near 300 K, some in PBEsol, crystals that were too anharmonic for this method or had imaginary modes came out at 0.3 to 4 times the measured value."}, "notes": ["The crystal is taken as perfectly ordered, and any mixing of its elements on one kind of site, as in a solid solution, would usually lower the conductivity, and greatly if their masses differ widely.", "An element's sites are numbered in the order in which the structure lists them.", "The supercells' electrons are smeared by 0.2 eV, which weakens any anomaly that comes from the Fermi surface.", "Wavevectors q are in the reciprocal axes of the conventional cell.", "The values leave out spin–orbit coupling."], "caution": "Some of these results are doubtful; see the notes after them.", "structure": {"cell": {"a": 4.149, "c": 40.916}, "sites": [["Mg", "3a", 0, 0, 0], ["Sn", "3b", 0, 0, 0.5], ["Sn", "6c", 0, 0, 0.2528], ["Se", "6c", 0, 0, 0.1234], ["Se", "6c", 0, 0, 0.369]], "relaxed_in": "r²SCAN+rVV10", "starting_structure": "a calculated one from the Alexandria database"}, "values": {"conductivity_W_per_m_K": null}, "ground_state": {"method": "r²SCAN+rVV10", "program": "dft", "energy_above_hull_meV_per_atom": 73, "magnetic_order": "none"}, "notes_on_the_results": {"notes": ["The conductivity isn't settled, since at 300 K the calculated widths of its phonons are on average 14.3% of their frequencies, and we trust this perturbation theory only up to 8%. The fitted force constants give no imaginary phonon.", "The solution itself came to 0.90 W/(m K), as a mean over directions. That and the figures below may be far off, and count as no values. In our tests, crystals that were too anharmonic mostly came out at 0.4 to 0.9 times their measured conductivities, but CuI at 4 times. The force constants were fitted to the forces in 108 randomly displaced supercells, without the long-range forces of Born charges, which need a gap.", "By direction, the solution came to 0.87 W/(m K) in the plane of a and b, and 0.95 along c.", "In r²SCAN+rVV10 the crystal has no gap, or one of under 0.1 eV. Heat that electrons carry, which is most of a good metal's, is left out, and so is their scattering of phonons. In our test, InAs, InSb and black phosphorus, whose calculated gaps are under 0.1 eV, came within 13% of their measured conductivities. Cu, TiC and θ-TaN came within 15% of the lattice's part in published calculations that have that scattering, but W was 4 times as high. Al was about 2 to 3.5 times as high as published even without it. TiN, HfN, TaC and NbC, which were checked for their high values, were 4 to 9 times as high as published lattice parts.", "The heat capacity is 1.59 MJ/(m³ K). In displacements as large as classical thermal motion's, the cubic forces are 25% of the harmonic ones. The strongest bonds set that figure, which says little of a loosely held atom. Over all the modes, most of which carry little heat, the phonons' widths are on average 14.3% of their frequencies. Four-phonon collisions make 21% of the scattering of those that carry the heat.", "Half of the heat is carried by phonons below 53 cm⁻¹, and nine tenths below 116, in a spectrum that reaches 232. Half is carried by free paths of over 1.4 nm, in modes that hold 3.9% of the heat capacity. Half is carried by phonons that are faster than 1.7 km/s, and half by those that live longer than 0.87 ps. These medians follow whichever modes still carry the heat, so more scattering can raise them.", "By frequency, in steps of 20 cm⁻¹ from zero, the shares of the heat are 18, 23, 12, 16, 14, 8, 4 and 2%, with 3% above 160. By branch, counted from the lowest at each wavevector, the first 6 carry 19, 15, 14, 2, 3 and 2%, and the other 18 together 45%.", "These are the 8 modes with the largest shares of the heat on this mesh of 1,521 wavevectors, each with its number of equivalent wavevectors, its frequency, speed and lifetime, and their joint share: branch 2 at q = (0, 1/13, 1/3), ×6, 15 cm⁻¹, 2.4 km/s, 14 ps, 3.0%; branch 2 at q = (1/13, 0, 0), ×6, 18 cm⁻¹, 2.9 km/s, 5.8 ps, 2.1%; branch 1 at q = (0, 1/13, 1/3), ×6, 14 cm⁻¹, 1.8 km/s, 17 ps, 1.9%; branch 3 at q = (1/13, 0, 0), ×6, 28 cm⁻¹, 4.0 km/s, 2.5 ps, 1.8%; branch 1 at q = (1/13, 0, 0), ×6, 15 cm⁻¹, 2.2 km/s, 7.6 ps, 1.6%; branch 3 at q = (1/13, 0, 1/3), ×6, 28 cm⁻¹, 3.6 km/s, 3.4 ps, 1.6%; branch 1 at q = (1/13, 0, 2/3), ×6, 19 cm⁻¹, 2.7 km/s, 6.5 ps, 1.4%; branch 2 at q = (0, 1/13, 2/3), ×6, 17 cm⁻¹, 1.7 km/s, 15 ps, 1.3%. The modes nearest Γ also stand for the longer waves that the mesh misses, so their shares, and those of the lowest frequencies, depend on the mesh. The four-phonon rates are sampled at random, so the lifetime and share of a mode that is scattered mostly that way can be far off.", "It would be 15% higher without four-phonon scattering, the same with one isotope of each element, and 1% lower by relaxation times, which treat every collision as resisting the flow. Tunnelling between modes gives 53% of it, or 0.48 W/(m K), which is left out of the shares of the heat above. Our own correction for the longest sound waves, which phono3py's mesh samples poorly, gives 3% of the conductivity. In grains of 100 nm, whose walls scatter every phonon, it is 0.87 W/(m K), or 97% as much. That includes 0.48 W/(m K) of tunnelling, which was calculated again with the walls' scattering added to the modes' widths. Of the heat in those grains, tunnelling aside, half is carried below 59 cm⁻¹ and nine tenths below 119, and the lowest three branches carry 45%. With tunnelling, the conductivity within such a grain is 0.84 W/(m K) along a, 0.84 along b and 0.92 along c. Tunnelling isn't calculated again for the mean values without four-phonon scattering and with one isotope of each element, but is held at 0.48 W/(m K).", "By the fitted force constants, the lowest optical mode at Γ is 41 cm⁻¹, moving the atoms mostly perpendicular to c, with 51% of its kinetic energy on Se (45% on Se2) and 47% on Sn (31% on Sn1 and 16% on Sn2); and the lowest mode of the waves that double the cell, at q = (0, 0, 3/2), is 25 cm⁻¹, moving the atoms mostly perpendicular to c, with 84% of its kinetic energy on Sn (44% on Sn2 and 40% on Sn1) and 16% on Se (15% on Se1). Under 40 cm⁻¹ the fit can be off by tens of cm⁻¹, and can hide a weak instability. A mode can be low because its atoms are heavy, so these shares needn't show which atom is held most loosely.", "At 300 K its phonons are strongly damped. Heat then also shifts their frequencies, which is left out, and can change the value by a third or more.", "A separate calculation of its harmonic spectrum, by frozen waves, found no imaginary mode at its own wavevectors.", "The remaining notes are on the crystal's structure and ground state.", "The ground state's bands, in r²SCAN+rVV10, touch or overlap only slightly, and that functional can close a real gap."]}, "run_times": {"this_property": ["Drawing of randomly displaced supercells: 1 s on 4 vCPUs (AMD EPYC).", "r²SCAN+rVV10 single point, 112 runs: from 14 s (32 atoms, 18 k-points) to 72 s (40 atoms, 54 k-points) on 16 vCPUs (AMD EPYC), summing to 46 min.", "phono3py and FourPhonon, phonon Boltzmann transport with three-phonon scattering and randomly sampled four-phonon processes, after a fit of force constants to given forces (8 atoms, 1,521 three-phonon q-points): 2.7 min on 16 vCPUs (AMD EPYC).", "Together these used 13 vCPU-hours."]}}